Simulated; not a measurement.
{"formula": "Cu2HgSnTe4", "space_group": "I-42m", "property": "point defect", "of": {"defect": "La on Hg's site"}, "method": {"name": "HSE06 supercell at one k-point, with the atoms held where r²SCAN+rVV10 left them after a search in PBEsol, and corrected for its size", "program": "VASP 6.6.1, with our DFT code for the band gap and the permittivities, and pydefect 0.10.1 for the correction", "known_error": "Twenty donors' levels were 0.13 eV from measured ones on average, but the eight deeper than 0.1 eV were 0.3 off and the worst 1.2; those tests had no host whose gap r²SCAN closes."}, "notes": ["Charges from +1 to −1 were calculated, in a supercell of 48 atoms whose images lie 11.6 Å apart. There, at one mean-value k-point, away from Γ, VASP relaxed ten defect structures with PBEsol, and then, with r²SCAN+rVV10, the best at each charge that the defect held. A relaxation stops, often at its first step in the second functional, once it is predicted to gain under 4 meV more in the first or 8 meV in the second, and that gain is counted. One that runs out of steps may have up to 50 meV left. The size correction (after Kumagai and Oba) uses a static permittivity of 13.0 to 14.7 by axis, from our DFT code's perturbation theory with r²SCAN. That functional gives this crystal next to no gap, so the permittivity is a rough one, from a coarse k-mesh that avoids the points of high symmetry, and with the response to a field in HSE06.", "Where La has a partly filled d or f shell, its levels are less sure, since its structures and spins are r²SCAN's, and a hybrid too can misplace such a shell.", "A shallow level's depth isn't the hybrid's own, since the model takes its mass and permittivity from the study in r²SCAN.", "The remaining notes are on the crystal's structure and ground state.", "r²SCAN+rVV10 puts Cu's and Ag's filled d levels too high, so such a compound's gap is typically 0.6 to 1.1 eV too narrow, and can close."], "caution": "Some of these results are doubtful; see the notes after them.", "structure": {"cell": {"a": 6.22, "c": 12.295}, "sites": [["Cu", "4d", 0, 0.5, 0.25], ["Hg", "2a", 0, 0, 0], ["Sn", "2b", 0, 0, 0.5], ["Te", "8i", 0.2476, 0.2476, 0.3574]], "relaxed_in": "r²SCAN+rVV10", "starting_structure": "a calculated one from the Materials Project"}, "values": {"host_band_gap_eV": 0.39, "stable_charges": [1, 0], "transition_levels": [{"charges": "+1/0", "above_valence_band_eV": 0.39, "below_conduction_band_eV": 0.0, "kind": "shallow donor"}]}, "ground_state": {"method": "r²SCAN+rVV10", "program": "our DFT code", "energy_above_hull_meV_per_atom": 2, "magnetic_order": "none"}, "notes_on_the_results": {"notes": ["VASP then ran HSE06 on two of the defect's structures and on the perfect cell, with the atoms held. Those are the states that were stable in r²SCAN or might become so, and the hybrid hasn't tested any other charge. The valence-band top is the perfect cell's highest level, moved by r²SCAN's step from its k-point to the true top, and the gap of 0.4 eV is HSE06's by our DFT code. Spin–orbit coupling is left out, and may narrow that gap by up to a few tenths of an eV.", "As the Fermi level rises through the gap, the defect's charge goes from +1 to 0. (+1/0) is shallow: no deeper state of its electron was found, and a hydrogen-like model with a calculated band mass of 0.15 free-electron masses binds it by under 0.01 eV. No negative state was found to be stable in the gap.", "Counting from the valence-band top, the study from r²SCAN+rVV10's energies, in the same gap, has (+1/0) shallow, under 0.01 eV from the conduction-band bottom by a hydrogen-like model.", "At a charge of +1, it has 4 Te at 3.02 to 3.56 Å, 2 Cu at 3.21 to 3.25 Å and 1 Sn at 3.63 Å, where Hg had 4 Te at 2.83 Å (of which 1 Te is now 3.79 Å away), and lies 1.5 Å off the site.", "With so narrow a gap in r²SCAN the bands are far from parabolic, so the band mass is rough, and so is a shallow level's depth. Only the nearest neighbours are listed, so longer bonds may be left out.", "In r²SCAN+rVV10 the crystal's bands meet or nearly do, so its step to the valence-band top is rough."]}, "run_times": {"this_property": ["Our DFT code, r²SCAN single point, 2 runs (8 atoms): 10 s (36 k-points) and 32 s (392 k-points) on 4 vCPUs (Intel Xeon).", "Our DFT code, r²SCAN single point with band energies, 2 runs (8 atoms, 200 k-points): 13 s (bands at 100 k-points) and 20 s (bands at 301 k-points) on 16 vCPUs (AMD EPYC).", "Our DFT code, r²SCAN single point with band energies, 2 runs (8 atoms): 13 s (75 k-points, bands at 4 k-points) and 23 s (200 k-points, bands at 7 k-points) on 4 vCPUs (Intel Xeon).", "Our DFT code, HSE06 single point with band energies, 2 runs (8 atoms, 75 k-points): 35 s (bands at 1 k-point) and 80 s (bands at 3 k-points) on 16 vCPUs (AMD EPYC).", "Our DFT code, HSE06 single point (8 atoms, 75 k-points): 46 s on 16 vCPUs (AMD EPYC).", "Our DFT code, r²SCAN DFPT permittivity and Born charges with their ground state, stopped by an error (8 atoms, 32 k-points): 17 s on 16 vCPUs (AMD EPYC).", "Our DFT code, HSE06 DFPT permittivity and Born charges with their ground state (8 atoms, 32 k-points): 32 min on 16 vCPUs (AMD EPYC).", "Our DFT code, r²SCAN DFPT Γ-point phonons with their ground state (8 atoms, 32 k-points): 43 min on 4 vCPUs (Intel Xeon).", "pydefect, finite-size charge corrections, 10 runs: 2 to 3 s each on 4 vCPUs (AMD EPYC), summing to 25 s.", "Its runs, timed or not, include those on the perfect crystal, and the semilocal search for the defect's structures."]}}